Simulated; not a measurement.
{"formula": "Tb3CoGaS7", "space_group": "P6_3", "property": "relaxed structure and formation energy", "method": {"name": "r²SCAN", "program": "our DFT code", "known_error": "On compounds of trivalent lanthanides with 4f in the core in our tests, it missed measured volumes by 1.5% and five formation enthalpies by 0.1 eV per atom on average. Its competing phases and elements may have used one too. Put on one zero, their energies agreed within 0.13 meV per atom in nine of ten, but about one magnetic run in fifty ended in another state."}, "notes": ["The hull is built from a list of measured and predicted phases of these elements, in the same method. Most of those were relaxed by a learned potential and then loosely by DFT, which in a few left the potential's cell as it was.", "A label such as S1 counts that element's sites, in the structure's order.", "Our list of phases has no other structure of this formula, so none was compared.", "Tb is calculated as trivalent, with its 4f electrons held in the core, so their moment and levels are left out. Its PAW file is pslibrary's, regenerated with an added f projector that was set by agreement with VASP.", "Holding 4f in the core leaves false steps in formation energy from one lanthanide to the next. The energy above the hull mostly cancels these steps. A frozen 4f shell overstates the lanthanides' contraction. In our r²SCAN tests against measured cells, insulators' volumes were typically 2% too large with Pr or Nd and 1 to 2% too small with Dy to Tm, against 0.5% too large with Y, La or Lu.", "Its gap is called direct or indirect in the zone of the magnetic cell, which is twice as large as the crystal's primitive cell and folds its bands.", "r²SCAN can choose the wrong magnetic order, or give one to a crystal that really has none."], "caution": "Some of these results are doubtful; see the notes after them.", "structure": {"cell": {"a": 9.619, "c": 6.15}, "sites": [["Tb", "6c", 0.1561, 0.3769, 0], ["Co", "2a", 0, 0, 0.1747], ["Ga", "2b", "1/3", "2/3", 0.5739], ["S", "2b", "1/3", "2/3", 0.2093], ["S", "6c", 0.0885, 0.5673, 0.7301], ["S", "6c", 0.1021, 0.2351, 0.4094]], "relaxed_in": "r²SCAN", "before_relaxation": {"source": "a measured one from the Crystallography Open Database", "space_group": "P6_3", "cell": {"a": 9.622, "c": 6.097}, "sites": [["Tb", "6c", 0.1542, 0.3766, 0], ["Co", "2a", 0, 0, 0.1821], ["Ga", "2b", "1/3", "2/3", 0.5735], ["S", "2b", "1/3", "2/3", 0.2083], ["S", "6c", 0.0869, 0.5669, 0.7309], ["S", "6c", 0.1015, 0.2382, 0.4204]]}}, "values": {"formation_energy_eV_per_atom": -1.75, "energy_above_hull_meV_per_atom": 24, "band_gap_eV": 0.67, "gap_is_direct": true, "least_direct_gap_eV": 0.67, "density_g_per_cm3": 5.59, "volume_Å3_per_atom": 20.54, "magnetic_order_without_4f_moments": "antiferromagnetic", "kind_of_order_is_decided_in_this_method": false, "net_moment_without_4f_moments_μB_per_formula_unit": 0.0, "dimensions_of_bonding": 3, "is_polar": true, "nearest_neighbours_Å": {"Ga–S": 2.24, "Co–S": 2.44, "Tb–S": 2.75}, "neighbours": {"Tb": "7 S at 2.75 to 3.01 Å [2 more S at 3.82 to 3.84 Å]", "Co": "6 S (3 at 2.44 and 3 at 2.55 Å) [CoS₆ octahedron, angles 84 to 94°]", "Ga": "4 S (1 at 2.24 and 3 at 2.27 Å) [GaS₄ tetrahedron, angles 103 to 115°]", "S1": "1 Ga at 2.24 Å and 3 Tb at 2.75 Å", "S2": "1 Ga at 2.27 Å and 3 Tb (1 at 2.78, 1 at 2.84 and 1 at 3.01 Å)", "S3": "2 Co at 2.44 and 2.55 Å and 3 Tb (1 at 2.77, 1 at 2.79 and 1 at 2.86 Å)"}, "shortest_distances_of_other_pairs_Å": {"Co–Co": 3.08, "Tb–Co": 3.33, "Tb–Ga": 3.58}, "lowest_mixture_of_other_formulas": [{"formula": "Tb3GaS6", "space_group": "Cmc2_1", "share_of_atoms": 0.833, "formation_energy_eV_per_atom": -2.027, "structure_is_by_analogy": true}, {"formula": "CoS", "space_group": "F-43m", "share_of_atoms": 0.167, "formation_energy_eV_per_atom": -0.51, "structure_is_from": "our own calculations"}], "energy_above_that_mixture_meV_per_atom": 24}, "measured": ["Measured at 173 K: a = 9.622 Å and c = 6.097 Å (Rudyk et al., Journal of Solid State Chemistry, 2013; COD 1562481). The relaxed volume is 0.8% larger. In the measured cell, the relaxed fractional coordinates put every atom within 0.06 Å of its measured place.", "Measured: volume 20.37 Å³/atom (173 K, diffraction)."], "notes_on_the_results": {"notes": ["DFT reaches this structure both by itself and after a learned potential has taken the relaxation's first steps. No distortion of lower symmetry was looked for, except any that an order of spins or orbitals brings, so the crystal may be unstable against one.", "Its opposed spins lie so far apart that its lead over parallel ones probably comes from another filling of the orbitals, and not from their coupling, so the kind of order isn't decided.", "Through its 7 S, Tb shares a face with 1 Co, edges with 4 Tb, 1 Co and 1 Ga, and corners with 6 Tb, 1 Co and 2 Ga. Through its 6 S, Co shares faces with 3 Tb and 2 Co, edges with 3 Tb, and corners with 3 Tb. Through its 4 S, Ga shares edges with 3 Tb, and corners with 6 Tb.", "The formation energy is relative to hcp Tb (taken without spin, though weak 5d moments would lower that metal by about 20 meV per atom in r²SCAN with 4f frozen), ferromagnetic fcc Co (lower in r²SCAN than its usual form), α-Ga and orthorhombic S₈.", "In its magnetic order, a distortion shifts atoms by up to 0.02 Å, which is averaged out in the structure that is given.", "Without a U, the gap in r²SCAN of a compound with moments on an open d shell can be several times too narrow."]}, "run_times": {"relaxation_and_ground_state": ["The learned potential PET-OMat, first guess at the structure, which DFT may not use (24 atoms): 10 s on 4 vCPUs (AMD EPYC).", "Our DFT code, r²SCAN single point, 3 runs (24 atoms): from 24 s (45 k-points, light settings) to 56 s (36 k-points, spin-polarised) on 4 vCPUs (AMD EPYC), summing to 2.2 min.", "Our DFT code, r²SCAN single point, 39 runs: from 11 s (24 atoms, 112 k-points, light settings) to 4.8 min (48 atoms, 64 k-points, spin-polarised, light settings) on 16 vCPUs, summing to 40 min.", "Our DFT code, r²SCAN relaxation, 10 runs (spin-polarised): from 21 s (24 atoms, 45 k-points, 3 steps) to 4.0 min (48 atoms, 48 k-points, 6 steps) on 16 vCPUs (AMD EPYC), summing to 16 min.", "Our DFT code, r²SCAN single point, 2 runs (48 atoms, spin-polarised, light settings): 1.7 min (4×4×4 k-mesh) and 5.2 min (56 k-points) on 16 vCPUs (AMD EPYC).", "Our DFT code, r²SCAN single point with band energies, 2 runs (48 atoms, 40 k-points, spin-polarised): 2.9 min (bands at 21 k-points) and 3.8 min (bands at 56 k-points) on 16 vCPUs (AMD EPYC).", "Together these used 19 vCPU-hours."]}}